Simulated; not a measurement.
{"formula": "GeSi", "crystal": "ordered SiGe", "space_group": "F-43m", "property": "how much a point defect lowers the lattice thermal conductivity", "of": {"defect": "Au on Ge's site", "site": "4a (0, 0, 0)", "charge": 1, "unpaired_electrons": 0, "guest's_distance_from_that_site_in_r²SCAN_Å": 0.13, "masses_amu": {"Au": 197.0, "Ge": 72.6}, "1e20_per_cm3_as_percent_of_the_atoms": 0.21}, "series": ["Defects on Ge's site in ordered SiGe, at a charge of +1, as scatterers of heat", "Au on Ge's site in ordered SiGe, at each charge, as a scatterer of heat", "Au on Ge's site in different crystals, at a charge of +1, as a scatterer of heat"], "method": {"programs": "VASP 6.6.1 for the forces, phono3py 4.13 for three-phonon scattering and the Boltzmann equation, FourPhonon 1.3 for four-phonon scattering, and our own scripts for the sum over the three lowest branches, isotope scattering (by Tamura's formula), relaxations, force constants and T-matrix", "steps": ["The defect's spin and starting structure were taken from a separate search of ours in VASP, among several structures.", "It was relaxed in r²SCAN in supercells of 64 and 216 sites, and from r²SCAN's structure in HSE06 and in PBEsol in 64, each at that method's own lattice constants, in a uniform background charge. Since one k-point can distort a defect in the small supercell, r²SCAN relaxed it there with 4 symmetric ones, and the force that one alone then leaves was taken out of the other two methods' relaxations. Its distances and stretching constants are given for the large supercell in r²SCAN, and for the small one in the other two.", "In each of those, force constants were calculated for the guest and its first neighbours, and for any far-moved or spin-bearing atoms and their neighbours, by moves of ±0.02 Å, with symmetry used for equivalent atoms. In r²SCAN's small supercell that was done for the nearest 17 atoms, out to about the second neighbours, and every method takes the outer ones' part from there. HSE06 and PBEsol take the change from the small supercell to the large one from r²SCAN. Further out, to about 11 Å, the change in the force constants comes from the defect's strain and the pure crystal's third-order constants.", "Each phonon's rate of scattering is the T-matrix's, which holds to all orders for one defect in an endless crystal (after Mingo and others, 2010). It's averaged over the defect's orientations, multiplied by the concentration, and added to the phonon's other rates. A rate that is given for a frequency is a weighted mean over the phonons within about 12% of it, each scaled to it as the fourth power (or within about 20% and as the square, for the pure crystal's). So near a sharp resonance it can be far from the rate at that very frequency. Mass and bonds interfere, so their separate parts don't add up to the whole. A resonance here is a frequency at which one scattering channel's phase shift rises through an odd multiple of π/2, where that channel scatters as strongly as it can. It may be sharp or very broad, and is counted only if the shift goes on by at least 0.1π before it falls back. The shifts are found with the crystal's spectrum smoothed over about 0.2% of its highest frequency, so a resonance that needs a sharper feature of that spectrum, such as a flat band's edge, isn't counted. In 200 tests on coarser grids of frequencies and wavevectors, 96% gave the same result within 3%. In the others the lowest resonance moved by up to 60%, or was found on only one grid.", "The pure crystal was relaxed in each method, at 0 K and with no thermal expansion. HSE06's was relaxed in r²SCAN with the hybrid's change in the forces and stress added, as found in a supercell of 64 atoms.", "Its harmonic force constants come from moving each atom by ±0.02 Å, in r²SCAN in a supercell of 216 atoms. HSE06's and PBEsol's are those, plus the method's own difference from r²SCAN in 64 atoms. Each supercell has one k-point, away from Γ, and a cutoff of 420 eV. The host's Ge has its d shell in the PAW core. The dipoles' long-range part has VASP's Born charges in PBEsol, and the electronic permittivity in r²SCAN from our DFT code.", "Its third- and fourth-order constants were fitted to the forces in small, randomly shaken supercells, in r²SCAN and in PBEsol. HSE06 has no fit of its own. It takes r²SCAN's, with the third order multiplied by 1.01, the ratio of the two methods' cubic forces in one shaken supercell.", "The conductivity is the lattice's alone, with three-phonon, four-phonon and natural isotope scattering, and is a mean over directions unless one is named. Relaxation times were summed over a mesh of 29,791 wavevectors, except in the three lowest branches, which our own script summed over 6,000 distinct ones that crowd towards Γ. There the three- and four-phonon rates are interpolated, with the three-phonon ones near Γ calculated on meshes two and four times as fine. For longer waves than were calculated, both are taken to fall as the square of the frequency. What the full solution of the Boltzmann equation adds to the relaxation times' result was taken from a mesh of 9,261 wavevectors, and the tunnelling between branches was added."], "known_error": "This method missed our pass mark against measurements at 300 K. For 11 impurities that give few free carriers, r²SCAN's added thermal resistivity is typically off by a factor of 1.6, either way, where the mark was 1.5. The worst three are off by 2.5 to 3, and the conductivity itself typically by 22%. Of 21 pairs of their samples that differ clearly, 15 are in the right order. A twelfth impurity gave no result. It's much worse for dopants that give free carriers. For five in Si, 3C-SiC and GaN, the measured added resistivity is typically four times r²SCAN's, and can be far more, probably because the carriers' own scattering is left out. So these values aren't those of a crystal with that many free carriers. The change in the force constants is cut off beyond the nearest atoms, in every method alike. Against r²SCAN's own forces for a frozen sound wave, on ten dopants, that put the bonds' part of the scattering off by about 10% in the middle of the acoustic band, and by a typical factor of 1.5 (2.7 at worst) at the lowest frequencies tested, either way. Against published calculations of 12 defects, r²SCAN's added resistivity is within 40% for nine. For three shallow dopants it's about two to four times smaller than theirs, which we haven't explained."}, "results": {"r²SCAN": {"mean_conductivity_at_300_K_without_free_carriers_W_per_m_K": {"pure": 128, "1e17 per cm³": 123, "1e18 per cm³": 103, "1e19 per cm³": 61.6, "1e20 per cm³": 22.7, "1e21 per cm³": 6.1}, "defects_per_cm3_that_lower_it_by": {"a tenth": 3.6e+17, "half": 8.9e+18}, "with_1e20_defects_per_cm3": {"fall_at_300_K_percent": 82, "added_thermal_resistivity_at_300_K_m_K_per_kW": 36, "conductivity_at_300_K_with_part_of_the_scattering_W_per_m_K": {"the change of mass alone": 48.2, "the change of the bonds alone": 28.1}, "other_conductivities_W_per_m_K": {"at 200 K": {"pure": 194, "with_defects": 28.3}, "at 400 K": {"pure": 95.0, "with_defects": 19.6}, "at 600 K": {"pure": 61.1, "with_defects": 16.0}, "with boundaries that limit free paths to 20 nm, at 300 K": {"pure": 10.5, "with_defects": 6.54}, "with boundaries that limit free paths to 100 nm, at 300 K": {"pure": 29.5, "with_defects": 11.1}, "with boundaries that limit free paths to 1000 nm, at 300 K": {"pure": 73.1, "with_defects": 14.5}}, "below_which_half_of_the_heat_is_carried_by_relaxation_times_at_300_K": {"frequency_THz": {"pure": 2.1}, "free_path_nm": {"pure": 780}}, "mean_scattering_rates_of_phonons_at_300_K_per_ns": {"0.5 THz": {"by_the_defects": 1.3, "by_their_mass_alone": 0.03, "by_their_bonds_alone": 1.3, "in_the_pure_crystal": 0.74}, "1 THz": {"by_the_defects": 130, "by_their_mass_alone": 0.65, "by_their_bonds_alone": 79, "in_the_pure_crystal": 1.9}, "1.5 THz": {"by_the_defects": 190, "by_their_mass_alone": 6.2, "by_their_bonds_alone": 350, "in_the_pure_crystal": 2.6}, "2 THz": {"by_the_defects": 220, "by_their_mass_alone": 83, "by_their_bonds_alone": 78, "in_the_pure_crystal": 4.0}, "3 THz": {"by_the_defects": 110, "by_their_mass_alone": 56, "by_their_bonds_alone": 83, "in_the_pure_crystal": 22}, "4 THz": {"by_the_defects": 96, "by_their_mass_alone": 38, "by_their_bonds_alone": 84, "in_the_pure_crystal": 33}}}, "lowest_resonance": {"frequency_THz": 1.2}, "the_guest's_neighbours": [{"to": "1 Si", "distance_Å": 2.36, "stretching_constant_eV_per_Å2": 8.5}, {"to": "3 Si", "distance_Å": 2.42, "stretching_constant_eV_per_Å2": 5.2}], "Ge's_neighbours_in_the_pure_crystal": [{"to": "4 Si", "distance_Å": 2.4, "stretching_constant_eV_per_Å2": 7.3}], "principal_stiffnesses_against_moving_that_atom_alone_eV_per_Å2": {"Au": [8.2, 8.2, 13.4], "Ge in the pure crystal": [12.7, 12.7, 12.7]}}, "HSE06": {"no_result": "By the symmetry of its structure in HSE06, some of the guest's principal stiffnesses should be equal, but they came out 55% apart. So the force constants that HSE06 takes from r²SCAN don't fit that structure, and no values are given."}, "PBEsol": {"no_result": "By the symmetry of its structure in PBEsol, some of the guest's principal stiffnesses should be equal, but they came out 50% apart. So the force constants that PBEsol takes from r²SCAN don't fit that structure, and no values are given."}}, "agreement": "Fewer than two methods gave a result, so there's nothing to compare.", "structure": {"host": {"cell_in_Å": {"r²SCAN": {"a": 5.553}, "HSE06": {"a": 5.546}, "PBEsol": {"a": 5.56}}, "sites_in_r²SCAN": [["Ge", "4a", 0.0, 0.0, 0.0], ["Si", "4c", 0.25, 0.25, 0.25]], "starting_structure": "a calculated one from the Materials Project"}, "the_guest's_place_in_r²SCAN_as_fractions_of_the_cell": [0.987, 0.987, 0.013], "nearby_atoms_in_r²SCAN_in_Å_from_the_guest_with_x_along_a_and_y_in_the_plane_of_a_and_b": [["Au", 0.0, 0.0, 0.0], ["Si", -1.36, -1.36, 1.36], ["Si", 1.48, 1.48, 1.21], ["Si", -1.21, 1.48, -1.48], ["Si", 1.48, -1.21, -1.48], ["Ge", -2.74, -2.74, -0.03], ["Ge", -2.67, 0.06, -2.81], ["Ge", 2.81, 0.06, 2.67], ["Ge", 0.03, -2.74, 2.74], ["Ge", 2.81, -2.67, -0.06], ["Ge", 0.06, -2.67, -2.81], ["Ge", -2.67, 2.81, -0.06], ["Ge", -2.74, 0.03, 2.74], ["Ge", 0.06, 2.81, 2.67], ["Ge", 2.88, 2.88, -0.09], ["Ge", 0.09, 2.88, -2.88], ["Ge", 2.88, 0.09, -2.88]]}, "notes": {"on all the methods": ["These values are for this defect alone, spread at random, with no clusters or precipitates. The higher concentrations may be far more than the crystal can dissolve.", "A charged defect comes with free carriers or with other defects that balance its charge, and their own scattering is left out, as is any heat that carriers conduct. For a shallow dopant, the free carriers can scatter more than the dopant does.", "Spin–orbit coupling is left out.", "In r²SCAN, the added resistivity at 1e20 per cm³ changes by 1.6% without the finest mesh of wavevectors, by relaxation times, and by 10% if the second neighbours' own force constants come from the strain alone.", "The real material's atoms are disordered, which scatters phonons strongly. This ordered model conducts much better, so a defect lowers its conductivity by a larger share.", "The pure crystal's own force constants and scattering rates were calculated once beforehand, in 105 core-hours, which the runs below leave out.", "VASP prints its BRMIX warning once in a charged cell's first, rough run, since that starts from neutral atoms' density. That one is harmless."]}, "run_times": ["r²SCAN relaxation in VASP, 2 runs (64 to 216 atoms): 400 to 1,577 s each on 32 vCPUs (AMD EPYC).", "r²SCAN relaxation in VASP (64 atoms): 45 s on 16 vCPUs (AMD EPYC).", "r²SCAN force constants in VASP, 3 runs (64 atoms): 247 to 2,284 s each on 16 vCPUs (AMD EPYC).", "the change in the force constants, and the supercell's stability, 7 runs: 1 to 3 s each on 4 vCPUs (AMD EPYC, Intel Xeon).", "r²SCAN force constants in VASP, 3 runs (216 atoms): 941 to 1,635 s each on 32 vCPUs (AMD EPYC).", "the T-matrix, and the Boltzmann equation in phono3py, 3 runs: 334 to 415 s each on 16 vCPUs (AMD EPYC).", "the scattering's phase shifts, for any resonances, 3 runs: 74 to 104 s each on 16 vCPUs (AMD EPYC, Intel Xeon).", "HSE06 relaxation in VASP, 2 runs (64 atoms): 459 to 700 s each on 16 vCPUs (AMD EPYC, Intel Xeon).", "HSE06 force constants in VASP, 2 runs (64 atoms): 1,272 to 1,808 s each on 16 vCPUs (AMD EPYC, Intel Xeon).", "PBEsol relaxation in VASP, 2 runs (64 atoms): 69 to 83 s each on 16 vCPUs (AMD EPYC, Intel Xeon).", "PBEsol force constants in VASP, 2 runs (64 atoms): 199 to 202 s each on 16 vCPUs (Intel Xeon)."]}